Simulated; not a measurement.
{"property": "core-level binding energies and their shifts (XPS)", "surface": "amorphous Si₃N₄ with 4.3 NH₂ and 4.3 NH per nm²", "species": "ZrCp(NMe2)3 ((cyclopentadienyl)tris(dimethylamido)zirconium), adsorbed whole. Its Zr is bonded to 1 N of the surface; 1 of its N is bonded to 1 Si of the surface. Within the slab 2 Si–N bonds opened and 1 Si–N bond formed.", "structure_from": "r²SCAN+rVV10 in our DFT code relaxed it, after a search with a learned potential. It's the lowest structure found in which the adsorbate stays whole, and its reactions, which may lead lower, weren't searched for. In that functional it lies at -1.65 eV from the clean slab and the free adsorbate.", "series": ["Core levels after adsorption of compounds of Zr on amorphous Si₃N₄ with 4.3 NH₂ and 4.3 NH per nm², changing the ligands"], "slab": "The slab was cut from a glass that learned NEP potentials quenched from the melt, and that r²SCAN+rVV10 relaxed to zero stress. Its lower part is held, and the cut bonds there are capped with H. The learned PET-MAD-S 1.6 annealed both the glass and the slab's top, and r²SCAN+rVV10 then chose among several forms. Here its cell has 31 Si, 49 N, 51 H, Zr and 11 C in all, on 1.16 nm², which makes 0.86 of the added species per nm². This is one patch of 1.2 nm² of one glass, whose sites differ from each other and from other patches'. Its top has tetrahedra that share an edge, which may be unusually reactive. The clean face is metastable, as a rearranged form of a slab of 105 atoms lies about 2.9 eV lower in r²SCAN+rVV10.", "definition": "A binding energy is the energy that takes one electron out of that atom's core shell, with the other electrons relaxed and the nuclei held, as in the main line of an X-ray photoelectron spectrum (XPS). It counts from the clean face's vacuum level, with the substrate's own lines held where they are on the clean face, as spectra are aligned in practice. A measured spectrum counts from the sample's Fermi level, and so lies several eV lower, so it's the distances between the lines here, the substrate's included, that compare with one. A shift is this line less the other, so that a positive one is a higher binding energy. Its initial-state part is the change in the depth of the shell's Kohn–Sham level without a hole, and its final-state part is the rest, which is negative where the hole is better screened. Satellites, multiplets and vibrations are left out.", "method": "Plane-wave PAW DFT in VASP 6.6.1, in r²SCAN, HSE06 and PBEsol, all on that one structure, with a cutoff of 450 eV, real-space projectors, Gaussian smearing of 0.05 eV, the Γ point, and the Coulomb kernel cut off across the vacuum. The PAW files are Si_GW, N_GW, H, Zr_sv and C. Each energy is the difference of two self-consistent total energies, with and without the hole (ΔSCF). The hole is spherical and has no spin, and the rest of the core is frozen. The runs have no spin. The electron leaves the slab. Our own classical correction turns the thin slab, with a hole in every cell, into a thick solid with one hole. It treats the hole as a charge in a layered dielectric (after Komsa and Pasquarello, Phys. Rev. Lett. 110, 095505, 2013), whose permittivity is the slab's own answer to a field in r²SCAN. With a hole the bands' fillings are held, with few or no empty bands, so VASP's warnings of too few bands and of their order are expected. The energy is minimised until a step gains under 3 meV, or for at most 16 steps (twice, if those still gain over 30), in PBEsol from the ground state's orbitals, and then in each other functional from the last one's. That aims at the state which grows out of the ground state, though where the hole pulls an empty level down, electrons can drift into it. Charges are Bader's, from critic2, and count the hole's own. They're only a rough guide to a shift, since a hole makes its atom's basin swell, and the border between two atoms of one element moves easily. So a species' gain of Bader electrons overstates what the hole draws from the slab, most of all where its atom is bonded to the surface. A bond here is a distance within about 0.4 Å of the sum of two covalent radii.", "scale": "The calculation gives only differences, so each functional is made to match one measured line of each element, which no shift depends on: Zr 3d5/2 at 178.8 eV from the Fermi level in zirconium (as given by the X-Ray Data Booklet), with HSE06 made to match r²SCAN on ZrCl4 gas instead; N 1s at 405.52 eV in NH3 gas (as given by Jana and Herbert, 2023); C 1s at 290.84 eV in CH4 gas (as given by Wang and Chong, 2025); Si 2p3/2 at 107.1 eV in SiH4 gas (our estimate from the 107.3 eV that Ozaki et al., 2016 give for Si 2p, which we take for the doublet's centre). ", "known_errors": "Our lab check was on OH, water and small molecules on oxides, half of them on TiO₂. r²SCAN missed 14 measured shifts between two lines of one element in one sample by 0.30 eV on average, or 11% of their mean size (HSE06 by 0.31 eV and PBEsol by 0.29 eV), and by 1.1 at most, and had the right sign in 14 of the 14 of 0.2 eV or more. It missed 4 distances between lines of unlike elements by 0.34 eV on average, or 0.16% (HSE06 by 0.26 eV and PBEsol by 0.53 eV), and by 0.5 at most. That met our own marks. It had no case like this one, with such a species on this sort of substrate, so these values' errors may be larger. A transition metal's own line in a compound is less sure: r²SCAN missed 6 measured shifts of Ti, Cr, Fe and Co between gases by 0.45 eV on average, or 18% (HSE06 by 0.30 eV). The scale of Zr is set in a metallic crystal, and carries over to other materials less well. On such scales r²SCAN's binding energies of gases were off from measurements by -0.1 to +0.1 eV for Sn, -1.2 to -0.3 eV for Ti, -1.1 to -0.3 eV for Cr, +0.3 to +0.4 eV for Fe and +0.2 to +0.9 eV for Co (at most 0.3%), and no other element was tested. A distance between such a line and another element's has that error too, and shifts between like compounds should be surer. On the molecules by which we chose the PAW files, r²SCAN's shifts differed on average from those of all-electron PySCF, whose whole core relaxes, by 0.05 eV for Zr (2%; 4 molecules; 0.05 eV in the final-state part alone), 0.04 eV for N (1%; 8 molecules; 0.02 eV in the final-state part alone), 0.05 eV for C (1%; 10 molecules; 0.03 eV in the final-state part alone) and 0.18 eV for Si (7%; 6 molecules; 0.11 eV in the final-state part alone). In tests on a few insulators and semiconductors, a line moved by 0.03 eV on average and 0.16 at most with the holes twice as far apart, at the same coverage (21 holes, in PBEsol); by 0.03 eV on average and 0.10 at most with a thicker slab (9 holes, in PBEsol); by 0.01 eV on average and 0.08 at most with a finer k-mesh (15 holes, in PBEsol); by 0.03 eV on average and 0.13 at most with a cutoff of 600 eV and exact projectors (9 holes, in r²SCAN). Between our thin slabs of one compound, the distance of the substrate's own lines from each other varies by up to about 0.4 eV (0.7 in SrTiO₃). No shift of a surface species from a free molecule was checked against measurements, and such a one also has the error of the face's vacuum level. The lines are for this coverage, and include the field of the species in the other cells. In three PBEsol tests outside metals, a quarter of the coverage moved a line by 0.14 to 0.37 eV, or 14 to 27% of the species' change to the vacuum level. A line also depends on its structure: bonds 0.02 Å shorter moved one molecule's Hf 4f by 0.22 eV.", "doubts_on_the_structure": ["It counts as whole, but has 1 Zr–N bond stretched by over 18%, and so has gone part of the way to a reaction."], "not_calculated": "The lines of 1 further sort of atom in or beside the species.", "substrate": {"about": "Its own lines are of a hole on one atom near the clean slab's middle, which is only 5 Å under its outermost atoms, moved by their initial-state shifts to the mean of that element's atoms there.", "binding_energy_eV": {"Si 2p3/2": {"r²SCAN": 105.23, "HSE06": 105.27, "PBEsol": 105.11}, "N 1s": {"r²SCAN": 401.02, "HSE06": 401.07, "PBEsol": 401.17}}, "standard_deviation_of_those_atoms'_levels_in_r²SCAN_eV": {"Si": 0.29, "N": 0.36}, "electronic_permittivity_in_the_slab's_middle_in_r²SCAN": 4.1, "change_of_the_vacuum_level_from_the_clean_face's_in_r²SCAN_eV": -0.46}, "lines": [{"line": "Zr 3d5/2", "atom": "Zr1", "which_is": "Zr in ZrCp(NMe2)3, bonded to 3 N and 5 C, and to N of the surface", "atoms_like_it_with_itself": 1, "bond_lengths_ang": {"N": [2.08, 2.08, 2.53], "C": [2.51, 2.53, 2.53, 2.53, 2.54], "surface N": [2.39]}, "height_over_the_clean_face's_outermost_heavy_atom_ang": 1.6, "binding_energy_eV": {"r²SCAN": 185.54, "HSE06": 185.5, "PBEsol": 185.2}, "shifts": [{"from": "free ZrCp(NMe2)3's Zr bonded to 3 N and 5 C", "eV": {"r²SCAN": 0.08, "HSE06": 0.1, "PBEsol": 0.01}, "initial-state_part_in_r²SCAN_eV": 1.02, "final-state_part_in_r²SCAN_eV": -0.94}], "in_r²SCAN": {"bader_charge_without_and_with_the_hole_e": [2.29, 2.15], "species'_gain_of_bader_electrons_with_the_hole": 0.2, "correction_for_the_hole's_images_already_included_eV": 2.93}}, {"line": "N 1s", "atom": "N2", "which_is": "N in ZrCp(NMe2)3, bonded to 2 C and Zr, and to Si of the surface", "atoms_like_it_with_itself": 1, "bond_lengths_ang": {"C": [1.47, 1.48], "Zr": [2.53], "surface Si": [1.81]}, "height_over_the_clean_face's_outermost_heavy_atom_ang": 0.3, "binding_energy_eV": {"r²SCAN": 403.45, "HSE06": 403.53, "PBEsol": 403.53}, "shifts": [{"from": "the substrate's own line", "eV": {"r²SCAN": 2.43, "HSE06": 2.46, "PBEsol": 2.37}, "initial-state_part_in_r²SCAN_eV": 2.3, "final-state_part_in_r²SCAN_eV": 0.13}, {"from": "free ZrCp(NMe2)3's N bonded to 2 C and Zr (the mean of 3 such atoms, at 402.79 eV in r²SCAN, which lie from 402.59 to 402.92)", "eV": {"HSE06": 0.72, "PBEsol": 0.54}, "initial-state_part_in_r²SCAN_eV": 1.46, "final-state_part_in_r²SCAN_eV": -0.8}], "in_r²SCAN": {"bader_charge_without_and_with_the_hole_e": [-1.52, -1.33], "species'_gain_of_bader_electrons_with_the_hole": 0.17, "correction_for_the_hole's_images_already_included_eV": 2.75}}, {"line": "C 1s", "atom": "C3", "which_is": "C in ZrCp(NMe2)3, bonded to 3 H and N", "atoms_like_it_with_itself": 6, "bond_lengths_ang": {"H": [1.09, 1.1, 1.1], "N": [1.45]}, "height_over_the_clean_face's_outermost_heavy_atom_ang": 3.2, "binding_energy_eV": {"r²SCAN": 290.24, "HSE06": 290.24, "PBEsol": 290.2}, "shifts": [{"from": "free ZrCp(NMe2)3's C bonded to 3 H and N", "eV": {"r²SCAN": -0.57, "HSE06": -0.56, "PBEsol": -0.6}, "initial-state_part_in_r²SCAN_eV": 0.24, "final-state_part_in_r²SCAN_eV": -0.81}], "in_r²SCAN": {"bader_charge_without_and_with_the_hole_e": [0.32, -0.75], "species'_gain_of_bader_electrons_with_the_hole": 0.11, "range_of_the_like_atoms'_initial-state_shifts_from_this_one_eV": [-0.03, 0.28], "correction_for_the_hole's_images_already_included_eV": 3.05}}, {"line": "N 1s", "atom": "N4", "which_is": "N in ZrCp(NMe2)3, bonded to 2 C and Zr", "atoms_like_it_with_itself": 2, "bond_lengths_ang": {"C": [1.45, 1.45], "Zr": [2.08]}, "height_over_the_clean_face's_outermost_heavy_atom_ang": 1.9, "binding_energy_eV": {"r²SCAN": 402.34, "HSE06": 402.36, "PBEsol": 402.49}, "shifts": [{"from": "the substrate's own line", "eV": {"r²SCAN": 1.32, "HSE06": 1.28, "PBEsol": 1.32}, "initial-state_part_in_r²SCAN_eV": 1.31, "final-state_part_in_r²SCAN_eV": 0.01}, {"from": "free ZrCp(NMe2)3's N bonded to 2 C and Zr (the mean of 3 such atoms, at 402.79 eV in r²SCAN, which lie from 402.59 to 402.92)", "eV": {"r²SCAN": -0.46, "HSE06": -0.45, "PBEsol": -0.5}, "initial-state_part_in_r²SCAN_eV": 0.47, "final-state_part_in_r²SCAN_eV": -0.93}], "in_r²SCAN": {"bader_charge_without_and_with_the_hole_e": [-1.26, -1.21], "species'_gain_of_bader_electrons_with_the_hole": 0.12, "range_of_the_like_atoms'_initial-state_shifts_from_this_one_eV": [0.0, 0.15], "correction_for_the_hole's_images_already_included_eV": 2.93}}, {"line": "C 1s", "atom": "C5", "which_is": "C in ZrCp(NMe2)3, bonded to H, 2 C and Zr", "atoms_like_it_with_itself": 5, "bond_lengths_ang": {"H": [1.08], "C": [1.41, 1.42], "Zr": [2.53]}, "height_over_the_clean_face's_outermost_heavy_atom_ang": 2.5, "binding_energy_eV": {"r²SCAN": 289.56, "HSE06": 289.67, "PBEsol": 289.58}, "shifts": [{"from": "free ZrCp(NMe2)3's C bonded to H, 2 C and Zr", "eV": {"r²SCAN": -0.27, "HSE06": -0.28, "PBEsol": -0.32}, "initial-state_part_in_r²SCAN_eV": 0.55, "final-state_part_in_r²SCAN_eV": -0.82}], "in_r²SCAN": {"bader_charge_without_and_with_the_hole_e": [-0.2, -1.26], "species'_gain_of_bader_electrons_with_the_hole": 0.11, "range_of_the_like_atoms'_initial-state_shifts_from_this_one_eV": [-0.18, 0.04], "correction_for_the_hole's_images_already_included_eV": 2.96}}, {"line": "Si 2p3/2", "atom": "Si6", "which_is": "surface Si bonded to 3 N, and to N of the species", "atoms_like_it_with_itself": 1, "bond_lengths_ang": {"N": [1.71, 1.73, 1.77], "species N": [1.81]}, "height_over_the_clean_face's_outermost_heavy_atom_ang": -1.3, "binding_energy_eV": {"r²SCAN": 106.02, "HSE06": 106.1, "PBEsol": 105.85}, "shifts": [{"from": "the substrate's own line", "eV": {"r²SCAN": 0.79, "HSE06": 0.83, "PBEsol": 0.74}, "initial-state_part_in_r²SCAN_eV": 0.74, "final-state_part_in_r²SCAN_eV": 0.05}], "in_r²SCAN": {"bader_charge_without_and_with_the_hole_e": [3.06, 2.95], "correction_for_the_hole's_images_already_included_eV": 2.63}}, {"line": "N 1s", "atom": "N7", "which_is": "surface N bonded to 2 H and Si, and to Zr of the species", "atoms_like_it_with_itself": 1, "bond_lengths_ang": {"H": [1.02, 1.04], "Si": [1.77], "species Zr": [2.39]}, "hydrogen_bonds": ["donated to N, 2.15 Å from the H", "donated to N, 1.77 Å from the H"], "height_over_the_clean_face's_outermost_heavy_atom_ang": -0.8, "binding_energy_eV": {"r²SCAN": 402.68, "HSE06": 402.77, "PBEsol": 402.65}, "shifts": [{"from": "the substrate's own line", "eV": {"r²SCAN": 1.66, "HSE06": 1.7, "PBEsol": 1.48}, "initial-state_part_in_r²SCAN_eV": 1.35, "final-state_part_in_r²SCAN_eV": 0.31}], "in_r²SCAN": {"bader_charge_without_and_with_the_hole_e": [-1.74, -1.49], "correction_for_the_hole's_images_already_included_eV": 2.67}}, {"line": "Si 2p3/2", "atom": "Si8", "which_is": "surface Si bonded to 4 N", "atoms_like_it_with_itself": 1, "bond_lengths_ang": {"N": [1.73, 1.73, 1.74, 1.78]}, "height_over_the_clean_face's_outermost_heavy_atom_ang": -3.6, "binding_energy_eV": {"r²SCAN": 105.28, "HSE06": 105.34, "PBEsol": 105.14}, "shifts": [{"from": "the substrate's own line", "eV": {"r²SCAN": 0.05, "HSE06": 0.07, "PBEsol": 0.03}, "initial-state_part_in_r²SCAN_eV": 0.11, "final-state_part_in_r²SCAN_eV": -0.06}], "in_r²SCAN": {"bader_charge_without_and_with_the_hole_e": [3.06, 2.98], "correction_for_the_hole's_images_already_included_eV": 2.46}}, {"line": "N 1s", "atom": "N9", "which_is": "surface N bonded to 3 Si", "atoms_like_it_with_itself": 1, "bond_lengths_ang": {"Si": [1.73, 1.78, 1.81]}, "height_over_the_clean_face's_outermost_heavy_atom_ang": -3.7, "binding_energy_eV": {"r²SCAN": 401.24, "HSE06": 401.3, "PBEsol": 401.35}, "shifts": [{"from": "the substrate's own line", "eV": {"r²SCAN": 0.22, "HSE06": 0.23, "PBEsol": 0.18}, "initial-state_part_in_r²SCAN_eV": 0.47, "final-state_part_in_r²SCAN_eV": -0.25}], "in_r²SCAN": {"bader_charge_without_and_with_the_hole_e": [-2.29, -1.72], "correction_for_the_hole's_images_already_included_eV": 2.46}}], "agreement_of_the_functionals": {"shifts_whose_sign_they_agree_on": 9, "shifts_whose_sign_they_disagree_on": 0, "other_shifts_within_0.1_eV_of_zero_in_one_or_more": 2, "their_mean_span": "0.09 eV, or 11% of the shifts' mean size"}, "clean_face's_top_atoms'_binding_energies_in_r²SCAN_eV": ["N bonded to 2 H and Si, 1.0 Å deep: 402.50", "Si bonded to 4 N, 2.6 Å deep: 105.38", "N bonded to H and 2 Si, 2.2 Å deep: 401.38", "N bonded to 3 Si, 3.2 Å deep: 400.43", "N bonded to 3 Si, 3.0 Å deep: 401.13"], "structure": {"about": "In Å, with z along the outward normal. The atoms with lines are numbered, and the rest of the species and the slab's nearest atoms follow.", "cell_ang": [[10.728, 0.0, 0.0], [0.593, 10.854, 0.0], [0.0, 0.0, 25.0]], "atoms": ["Zr1 0.00 0.00 0.00", "N2 -0.30 -2.16 -1.28", "C3 2.30 1.39 1.62", "N4 1.67 1.19 0.32", "C5 -1.18 2.06 0.87", "Si6 -0.05 -1.46 -2.93", "N7 0.24 0.19 -2.37", "Si8 1.76 -2.12 -5.18", "N9 2.11 -0.38 -5.26", "C -2.43 0.13 0.72", "C -2.36 0.72 -0.57", "C -1.61 1.91 -0.46", "C -1.68 0.95 1.61", "H -2.93 -0.79 0.98", "H -2.80 0.36 -1.49", "H -1.40 2.58 -1.28", "H -0.57 2.85 1.27", "H -1.52 0.77 2.66", "C 0.68 -3.20 -0.89", "C -1.62 -2.64 -0.82", "H 0.50 -3.47 0.15", "H 0.58 -4.09 -1.52", "H 1.71 -2.84 -1.00", "H -1.62 -2.65 0.28", "H -1.82 -3.66 -1.16", "H -2.43 -2.02 -1.19", "C 1.81 -1.77 1.66", "N 0.44 -1.26 1.60", "C -0.32 -1.82 2.69", "H 2.30 -1.47 2.59", "H 1.84 -2.87 1.62", "H 2.42 -1.38 0.83", "H -0.31 -2.92 2.67", "H 0.11 -1.52 3.67", "H -1.36 -1.50 2.66", "C 1.90 2.37 -0.48", "H 2.97 2.54 -0.67", "H 1.52 3.27 0.04", "H 1.40 2.31 -1.44", "H 3.40 1.43 1.52", "H 1.99 2.35 2.06", "H 2.05 0.60 2.32", "H -0.42 0.85 -2.81", "H 1.20 0.52 -2.59", "N 1.35 -2.26 -3.51", "Si 1.59 0.45 -6.69", "N 0.46 -2.72 -6.15", "N -1.43 -1.38 -3.97", "N 3.02 -2.95 -6.05", "Si 3.57 0.12 -4.32", "H -1.04 -4.41 -2.89", "H 0.45 -6.33 -1.62", "H -4.55 -0.71 -0.89", "H 1.60 -3.23 -3.20", "H 2.53 2.53 -3.34", "H 3.67 0.93 -2.16", "H -0.53 -7.04 -2.73", "N -3.73 -2.68 -3.09", "N 0.09 -6.26 -2.56", "H -4.76 1.85 -1.69", "N -3.77 0.12 -3.80", "H 2.81 -0.43 -2.25", "N 3.13 0.73 -7.46", "N 2.39 -4.84 -3.37", "H -0.40 1.07 -4.88", "N -5.27 -0.78 -1.59"]}, "run_times": ["the ground state of a slab in VASP, in PBEsol and then r²SCAN and then HSE06, with its answer to a field (143 atoms): 1,078 s on 16 vCPUs (AMD EPYC).", "a core hole of a slab in VASP, in PBEsol and then r²SCAN and then HSE06, 9 runs (143 atoms): 490 to 739 s each on 16 vCPUs (AMD EPYC, Intel Xeon)."]}